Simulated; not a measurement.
{"formula": "Pd5SnGe", "space_group": "P4/mmm", "property": "band gap", "method": {"name": "HSE06, without phonons or spin–orbit coupling, but for the values that name the coupling", "program": "dft", "known_error": "In our tests HSE06 closed several narrow gaps, of up to 0.3 eV, and an optical one of 0.75 eV. A zero can also be false where the real crystal has a lower symmetry."}, "structure": {"cell": {"a": 4.014, "c": 6.996}, "sites": [["Pd", "1a", 0, 0, 0], ["Pd", "4i", 0, 0.5, 0.2871], ["Sn", "1c", 0.5, 0.5, 0], ["Ge", "1b", 0, 0, 0.5]], "relaxed_in": "r²SCAN", "starting_structure": "a calculated one from the Open Quantum Materials Database"}, "values": {"band_gap_eV": 0.0, "band_gap_with_spin_orbit_eV": 0.0}, "ground_state": {"method": "r²SCAN", "program": "dft", "energy_above_hull_meV_per_atom": 0, "band_gap_eV": 0.0, "band_gap_with_spin_orbit_eV": 0.0, "magnetic_order": "none"}, "notes_on_the_results": {"notes": ["When HSE06 is made self-consistent with spin–orbit coupling, there is still no gap."]}, "run_times": {"this_property": ["HSE06 single point with band energies (7 atoms, 128 k-points, bands at 3 k-points): 15 s on 16 vCPUs (AMD EPYC).", "r²SCAN+SOC single point with band energies (7 atoms, 256 k-points, with a search for the band edges over many further k-points): 12 s on 16 vCPUs (AMD EPYC).", "HSE06+SOC single point with band energies (7 atoms, 128 k-points, bands at 2 k-points): 1.9 min on 16 vCPUs (AMD EPYC).", "Together these used 37 vCPU-minutes."]}}